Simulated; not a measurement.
{"material": "amorphous Sb₃₅Ge₂₈Te₃₇", "family": "selector and phase-change alloys", "design": {"base": "Ge", "second": "Te", "second_percent": 37, "third": "Sb", "third_percent": 35, "fourth": null, "fourth_percent": 0}, "nominal_atomic_percent": {"Ge": 28.0, "Sb": 35.0, "Te": 37.0}, "method": "One cell of this glass, which learned potentials quenched from the melt and DFT then relaxed. One cell's values scatter about the glass's. The melts were cooled under a load, which was chosen to bring six trial glasses near their measured densities. So fast a quench leaves more disorder than a real glass has, and the composition may really crystallise or unmix. The cells were relaxed in r²SCAN+rVV10 at one k-point, without spin, first by VASP and then more tightly by our DFT code, which moved this cell's atoms by up to 0.03 Å. The density, the neighbours, the spectrum and HSE06's levels are our DFT code's, of the cells as it left them. The moduli, the formation energy and any dielectric constant are VASP's, of the cells as VASP had left them. A cell counts as relaxed if no force is over 0.15 eV/Å. A learned potential proposes how the ions follow a strain or a field, and directions in which it slides are pinned. That can leave one cell's modulus a fifth too high. The moduli are Voigt's averages, an upper bound. Neighbours are counted within 0.4 Å of the sum of their covalent radii but not across four-membered rings, and their means are over the atoms. The mean bond length averages each kind of bond's median. The formation energy is from the elements' crystals and molecules, whose runs had their own cutoff and k-meshes, with no correction. The electrons' responses are plain r²SCAN's. The spectrum is our DFT code's, of independent electrons on a 2×2×2 mesh, with the empty bands raised by HSE06's shift. Tauc's line is fitted where α is 100,000 to 400,000 per cm. The index is at 1550 nm, from that spectrum alone. The index leaves out the defects' absorption, below the Tauc gap or under 0.25 eV in r²SCAN. A nearly gapless cell's index can be a fifth from the others'. In plain r²SCAN this cell's gap is 0.29 eV at Γ, but it has none on the spectrum's mesh, so a gap at Γ overstates its band gap.", "check_against_measurements": {"summary": "Against measurements on chalcogenide films and glasses, this method's mean error, and its root-mean-square error in a change, were: density 3% low and 4% (32 cases, and 1 with no value); Young's modulus 14% low and 20% (32 cases); index 7% high and 11% (18 cases); dielectric constant κ 4% high and 24% (8 cases, and 2 with no value); Tauc gap 22% low and 29% (27 cases). Over amorphous materials of all sorts, they were 1% high and 2% for 50 bond lengths, and 1% high and 13% for 53 coordination numbers. Between like materials the Tauc gap did no better than predicting no change. There were too few cases to judge dielectric constant κ. No formation energy or thermal conductivity was compared. The check didn't have our DFT code's relaxation, spectra and levels, so the errors with those are untested.", "properties": {"density": {"bar": "met", "least_change_taken_as_resolved": "10%"}, "Young's modulus": {"bar": "missed, with an error in a change of 20%, against a bar of 13% and 44% for predicting no change", "least_change_taken_as_resolved": "22%"}, "refractive index": {"bar": "missed, with an error in a change of 11%, against a bar of 3.5% and 22% for predicting no change", "least_change_taken_as_resolved": "13%"}, "mean bond length": {"bar": "missed, with an error in a change of 2.7% among films, against a bar of 2% and 22% for predicting no change", "least_change_taken_as_resolved": "4%"}, "mean coordination number": {"bar": "missed, with an error in a change of 13% (15% among films), against a bar of 10% and 69% for predicting no change", "least_change_taken_as_resolved": "17%"}}, "failed": {"Tauc gap, between like materials": "an error in a change of 29%, against a bar of 9% and 24% for predicting no change"}}, "atoms_in_the_cell": {"Ge": 27, "Sb": 34, "Te": 36}, "density_g_per_cm3": 5.837, "youngs_modulus_gpa": null, "mean_coordination": 3.031, "mean_bond_length_angstrom": 2.782, "formation_energy_ev_per_atom": 0.068, "refractive_index": 5.429, "tauc_gap_ev": 0.395, "bulk_modulus_gpa": null, "shear_modulus_gpa": null, "hse06_gap_between_levels_at_gamma_ev": 0.449, "failures": ["It gave no response to a field. As VASP had left it, its gap in r²SCAN is under 0.25 eV, which is too narrow for a finite field."], "structure_from_the_learned_potential": {"cubic_cell_side_angstrom": 14.386, "positions_angstrom": {"Ge": [[5.271, 10.521, 1.032], [2.0, 7.049, 11.743], [13.488, 11.242, 4.359], [10.445, 4.214, 2.17], [2.044, 8.468, 5.143], [4.323, 9.357, 5.058], [12.474, 7.236, 10.735], [1.03, 5.118, 8.391], [8.709, 9.4, 1.56], [3.423, 12.27, 1.623], [8.822, 6.327, 12.166], [4.077, 1.658, 5.768], [5.674, 1.928, 2.544], [12.959, 12.954, 8.298], [12.665, 7.214, 5.125], [12.384, 0.732, 9.356], [0.754, 5.162, 12.577], [2.65, 10.985, 8.532], [6.764, 3.071, 13.477], [11.192, 9.836, 1.417], [1.925, 6.049, 5.863], [12.947, 13.266, 5.803], [5.722, 6.353, 14.328], [7.531, 13.407, 0.188], [9.417, 12.787, 9.433], [8.68, 5.557, 6.337], [9.909, 0.812, 9.538]], "Sb": [[3.338, 14.183, 10.897], [4.719, 12.606, 7.94], [10.67, 2.427, 6.006], [2.254, 12.556, 5.208], [9.095, 2.041, 11.777], [2.682, 3.309, 12.683], [13.458, 4.707, 10.622], [8.353, 1.724, 7.588], [12.429, 2.405, 3.358], [8.298, 8.174, 5.789], [11.084, 0.025, 2.435], [7.659, 4.337, 8.577], [11.106, 1.222, 13.635], [6.56, 10.466, 8.843], [2.336, 0.253, 7.206], [4.208, 5.232, 4.565], [9.444, 10.011, 11.971], [11.556, 11.246, 9.876], [8.054, 7.234, 3.029], [4.42, 11.922, 12.415], [0.731, 10.122, 6.716], [1.725, 14.034, 2.819], [5.048, 11.971, 5.12], [11.184, 8.264, 8.561], [13.385, 0.595, 11.908], [11.908, 3.882, 14.115], [1.891, 0.482, 13.345], [14.366, 1.137, 5.537], [10.433, 14.004, 5.25], [12.895, 12.098, 12.319], [4.225, 3.619, 10.21], [13.117, 2.631, 7.652], [2.276, 6.83, 1.79], [13.71, 9.187, 13.961]], "Te": [[10.918, 10.618, 3.97], [8.488, 4.931, 0.289], [14.175, 6.353, 0.36], [11.25, 5.697, 6.998], [8.479, 8.05, 9.803], [8.356, 3.952, 4.262], [11.227, 7.761, 13.067], [11.006, 6.76, 2.793], [14.115, 7.698, 7.837], [4.297, 4.074, 0.53], [4.89, 3.873, 6.988], [7.42, 8.91, 13.674], [3.871, 9.813, 10.622], [8.607, 11.741, 7.185], [14.137, 2.73, 1.078], [3.43, 8.044, 13.747], [7.389, 11.629, 2.344], [5.749, 1.25, 11.029], [3.015, 2.775, 3.62], [6.246, 5.38, 11.859], [4.835, 0.003, 0.608], [5.635, 7.848, 6.756], [6.208, 0.524, 4.802], [13.711, 12.75, 2.079], [0.831, 12.559, 9.738], [3.134, 6.51, 9.473], [7.455, 12.13, 11.085], [1.659, 2.481, 9.564], [10.546, 11.996, 14.064], [9.976, 4.414, 10.443], [0.169, 8.893, 11.163], [1.936, 11.763, 13.822], [8.436, 1.196, 1.496], [5.11, 8.361, 2.74], [14.381, 5.301, 4.27], [1.066, 9.197, 2.809]]}}, "structure_relaxed_by_dft": {"cubic_cell_side_angstrom": 14.49, "positions_angstrom": {"Ge": [[5.504, 10.544, 1.133], [1.968, 7.221, 11.858], [13.793, 11.405, 4.342], [10.671, 4.158, 2.415], [2.14, 8.479, 5.171], [4.413, 9.425, 5.051], [12.563, 7.254, 10.875], [0.763, 5.055, 8.684], [8.892, 9.483, 1.563], [3.672, 12.376, 1.728], [8.818, 6.271, 12.144], [4.061, 1.669, 5.799], [5.695, 1.961, 2.558], [13.003, 12.927, 8.283], [12.917, 7.267, 5.245], [12.321, 0.562, 9.388], [0.812, 5.294, 12.714], [2.623, 11.095, 8.586], [6.593, 3.253, 13.43], [11.358, 10.011, 1.324], [2.02, 6.1, 5.999], [13.156, 13.395, 5.819], [5.993, 6.408, 14.376], [7.702, 13.418, 0.454], [9.383, 12.779, 9.381], [8.857, 5.587, 6.28], [9.871, 0.707, 9.41]], "Sb": [[3.217, 14.167, 11.322], [4.823, 12.555, 7.864], [10.825, 2.328, 6.035], [2.224, 12.76, 5.284], [8.95, 2.004, 11.56], [2.596, 3.292, 12.94], [13.517, 4.713, 10.887], [8.402, 1.732, 7.449], [12.537, 2.488, 3.444], [8.519, 8.222, 5.717], [11.143, 0.141, 2.47], [7.735, 4.357, 8.473], [10.927, 1.241, 13.475], [6.525, 10.44, 8.849], [2.368, 0.291, 7.406], [4.223, 5.231, 4.521], [9.471, 10.169, 11.991], [11.57, 11.266, 9.924], [8.287, 7.243, 2.979], [4.482, 11.938, 12.631], [0.82, 10.258, 6.662], [1.892, 14.21, 2.728], [5.011, 12.055, 5.042], [11.372, 8.255, 8.621], [13.296, 0.667, 11.887], [11.562, 3.932, 14.217], [1.765, 0.362, 13.747], [0.121, 1.207, 5.814], [10.604, 14.027, 5.225], [13.003, 12.269, 12.303], [4.039, 3.605, 10.387], [13.103, 2.542, 7.842], [2.341, 6.944, 1.723], [13.639, 9.133, 14.149]], "Te": [[11.219, 10.747, 3.867], [8.328, 4.853, 0.329], [14.273, 6.331, 0.444], [11.407, 5.724, 7.026], [8.639, 8.087, 9.936], [8.479, 3.978, 4.151], [11.245, 7.859, 13.163], [11.167, 6.734, 2.873], [14.265, 7.793, 7.82], [4.375, 4.176, 0.509], [4.921, 3.92, 6.973], [7.493, 9.035, 13.813], [3.895, 9.944, 10.7], [8.484, 11.819, 7.124], [13.931, 2.894, 0.957], [3.428, 8.199, 13.804], [7.566, 11.594, 2.574], [5.547, 1.171, 11.045], [3.011, 2.779, 3.604], [6.181, 5.566, 11.8], [5.112, 14.404, 0.619], [5.892, 8.063, 6.786], [6.229, 0.603, 4.801], [13.978, 12.931, 2.092], [0.798, 12.82, 9.635], [2.953, 6.515, 9.567], [7.503, 12.255, 11.15], [1.507, 2.494, 9.748], [10.735, 12.113, 14.11], [9.998, 4.375, 10.389], [0.076, 8.987, 11.234], [2.019, 11.828, 14.108], [8.516, 1.181, 1.724], [5.209, 8.358, 2.757], [0.044, 5.281, 4.403], [1.136, 9.269, 2.832]]}}, "structure_as_vasp_had_left_it": {"cubic_cell_side_angstrom": 14.501, "positions_angstrom": {"Ge": [[5.511, 10.548, 1.121], [1.966, 7.224, 11.869], [13.808, 11.405, 4.349], [10.686, 4.155, 2.424], [2.14, 8.48, 5.177], [4.414, 9.434, 5.053], [12.568, 7.259, 10.882], [0.768, 5.071, 8.674], [8.9, 9.489, 1.574], [3.661, 12.38, 1.726], [8.818, 6.275, 12.179], [4.071, 1.664, 5.81], [5.722, 1.959, 2.559], [13.011, 12.941, 8.289], [12.918, 7.273, 5.246], [12.339, 0.568, 9.401], [0.807, 5.292, 12.722], [2.64, 11.103, 8.592], [6.598, 3.247, 13.436], [11.37, 10.015, 1.331], [2.018, 6.097, 6.01], [13.17, 13.406, 5.822], [5.974, 6.415, 14.385], [7.705, 13.423, 0.439], [9.393, 12.793, 9.386], [8.856, 5.591, 6.285], [9.884, 0.712, 9.419]], "Sb": [[3.217, 14.184, 11.311], [4.839, 12.575, 7.86], [10.83, 2.333, 6.037], [2.215, 12.777, 5.29], [8.963, 1.997, 11.584], [2.599, 3.289, 12.944], [13.524, 4.709, 10.886], [8.399, 1.728, 7.456], [12.558, 2.481, 3.456], [8.529, 8.232, 5.718], [11.161, 0.136, 2.459], [7.734, 4.36, 8.489], [10.957, 1.237, 13.5], [6.538, 10.445, 8.855], [2.371, 0.293, 7.429], [4.226, 5.234, 4.519], [9.479, 10.184, 12.002], [11.58, 11.273, 9.937], [8.28, 7.238, 2.98], [4.488, 11.957, 12.639], [0.822, 10.268, 6.671], [1.88, 14.226, 2.723], [5.011, 12.07, 5.028], [11.364, 8.271, 8.63], [13.334, 0.666, 11.904], [11.578, 3.939, 14.235], [1.763, 0.375, 13.745], [0.128, 1.216, 5.815], [10.609, 14.033, 5.222], [13.023, 12.273, 12.32], [4.049, 3.616, 10.387], [13.115, 2.554, 7.848], [2.337, 6.944, 1.729], [13.653, 9.145, 14.159]], "Te": [[11.224, 10.749, 3.883], [8.338, 4.862, 0.319], [14.276, 6.333, 0.446], [11.407, 5.729, 7.037], [8.642, 8.101, 9.943], [8.481, 3.975, 4.146], [11.248, 7.869, 13.176], [11.172, 6.738, 2.877], [14.27, 7.805, 7.827], [4.374, 4.172, 0.517], [4.933, 3.924, 6.979], [7.496, 9.043, 13.83], [3.914, 9.947, 10.707], [8.5, 11.831, 7.124], [13.956, 2.9, 0.965], [3.431, 8.205, 13.815], [7.57, 11.609, 2.576], [5.561, 1.18, 11.064], [3.013, 2.774, 3.613], [6.176, 5.572, 11.804], [5.106, 14.412, 0.614], [5.899, 8.074, 6.796], [6.246, 0.594, 4.808], [13.976, 12.934, 2.089], [0.799, 12.826, 9.644], [2.96, 6.525, 9.574], [7.508, 12.273, 11.158], [1.507, 2.497, 9.754], [10.743, 12.125, 14.124], [10.003, 4.377, 10.413], [0.075, 8.998, 11.245], [2.011, 11.832, 14.103], [8.522, 1.188, 1.7], [5.211, 8.358, 2.756], [0.039, 5.279, 4.406], [1.118, 9.273, 2.837]]}}, "notes_on_the_results": {"why_null": "Values of youngs_modulus_gpa, bulk_modulus_gpa and shear_modulus_gpa that aren't known to be sound are left out."}, "run_times": ["melt and quench on a learned NEP in LAMMPS, and an anneal on PET-MAD-S 1.6, 6 runs (97 to 103 atoms): 1,093 to 1,288 s each on 4 vCPUs (AMD EPYC).", "r²SCAN+rVV10 relaxation in our DFT code, 6 runs (97 to 103 atoms): 90 to 214 s each on 8 vCPUs (AMD EPYC).", "r²SCAN optical spectrum and HSE06 levels in our DFT code, 6 runs (97 to 103 atoms): 124 to 198 s each on 16 vCPUs (AMD EPYC, Intel Xeon)."]}